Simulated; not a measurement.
{"formula": "Cu2ZnSiTe3S", "space_group": "Cm", "property": "point defect", "of": {"defect": "P on Si's site"}, "method": {"name": "r²SCAN supercell at one k-point, searched from several starting structures in PBEsol, corrected for its size, and set against HSE06's band edges", "program": "VASP 6.6.1, with our DFT code for the band edges and the permittivity, and pydefect 0.10.1 for the correction", "known_error": "Twenty donors' levels were 0.15 eV from measured ones on average, but the seven deeper than 0.1 eV were 0.4 off and the worst 1.4; formation energies were 0.5 eV off for Schottky and Frenkel pairs, nearly all in halides, and a like calculation of neutral oxygen vacancies was 0.8 eV off."}, "notes": ["Charges from +1 to −1 were calculated, in a supercell of 48 atoms whose images lie 10.8 Å apart. There, at one mean-value k-point, away from Γ, VASP relaxed eleven defect structures with PBEsol, and then, with r²SCAN, the best at each charge that the defect held. A relaxation stops, often at its first step in the second functional, once it is predicted to gain under 4 meV more in the first or 8 meV in the second, and that gain is counted. One that runs out of steps may have up to 50 meV left. The size correction (after Kumagai and Oba) uses a static permittivity of 11.8 to 12.3 by axis.", "Only the nearest neighbours are listed, so longer bonds may be left out.", "The remaining notes are on the crystal's structure and ground state.", "r²SCAN puts Cu's and Ag's filled d levels too high, so such a compound's gap is typically 0.6 to 1.1 eV too narrow, and can close."], "caution": "Some of these results are doubtful; see the notes after them.", "structure": {"cell": {"a": 8.15, "b": 8.236, "c": 7.008, "beta": 124.71}, "sites": [["Cu", "4b", 0, 0.2234, 0], ["Zn", "2a", 0.4683, 0, 0.4627], ["Si", "2a", 0.0046, 0, 0.4626], ["Te", "2a", 0.6222, 0, 0.2084], ["Te", "4b", 0.12, 0.2422, 0.7334], ["S", "2a", 0.1074, 0, 0.2331]], "relaxed_in": "r²SCAN", "starting_structure": "a calculated one from the Open Quantum Materials Database"}, "values": {"host_band_gap_eV": 1.11, "stable_charges": [1, 0, -1], "transition_levels": [{"charges": "+1/0", "above_valence_band_eV": 0.49, "below_conduction_band_eV": 0.61}, {"charges": "0/-1", "above_valence_band_eV": 0.75, "below_conduction_band_eV": 0.35}], "formation_energy_with_fermi_level_at_valence_band_top_eV": {"+1": 1.34, "0": 1.83, "-1": 2.59}, "formation_energy_with_fermi_level_in_mid_gap_eV": 1.83, "growth_for_these_energies": {"favours_the_defect": "most", "chemical_potentials_from_elements_at_0_K_eV": {"P": -0.41, "Si": -0.18}, "in_equilibrium_with": ["the phases into which the crystal would decompose, in its place", "solid Cu₄Si from our own calculations", "solid SiS₂ from the Materials Project", "solid ZnTe from the Materials Project", "solid Cu₃SiTe₄ from Alexandria", "solid Cu₂ZnSiS₄ from the Materials Project", "solid CuSi₂P₃ from Alexandria"]}, "unpaired_electrons": {"+1": 0, "0": 1, "-1": 0}, "capture_of_a_carrier": {"charge_before": 1, "captures": "electron", "zero_phonon_line_eV": 0.61, "relaxation_energy_eV": 0.2, "mean_phonon_energy_meV": 23, "huang_rhys_factor": 8.9, "classical_barrier_to_nonradiative_capture_eV": 0.21, "emission_peak_if_radiative_eV": 0.41, "emission_width_at_300_K_eV": 0.25}}, "ground_state": {"method": "r²SCAN", "program": "our DFT code", "energy_above_hull_meV_per_atom": 48, "magnetic_order": "none"}, "notes_on_the_results": {"notes": ["Aligned by the mean electrostatic potential, HSE06's valence-band top lies 0.45 eV below r²SCAN's, and its conduction-band bottom 0.09 eV above r²SCAN's, whose gap is 0.56 eV with the supercell's settings. These values leave out spin–orbit coupling, which narrows the ground state's gap by 0.06 eV. Unless it is said below, a deep level stays put while those edges move, so its depth changes by that edge's shift.", "At a charge of +1, it has 1 S at 2.18 Å and 3 Te at 2.54 to 2.60 Å, where Si had 1 S at 2.20 Å and 3 Te at 2.54 to 2.56 Å. At a charge of 0, with one unpaired electron and 64% of the atoms' spin on one S, one P and three Te, it has 1 S at 2.42 Å and 3 Te at 2.57 to 2.65 Å, where Si had 1 S at 2.20 Å and 3 Te at 2.54 to 2.56 Å. At a charge of −1, it has 3 Te at 2.60 to 2.71 Å and 1 S at 2.62 Å, where Si had 1 S at 2.20 Å and 3 Te at 2.54 to 2.56 Å.", "These energies put the crystal 48 meV per atom above its competing phases of other formulas, so it is taken as level with them, which narrows the chemical potentials' range or fixes them.", "At a charge of +1 the defect can capture an electron from the conduction-band bottom, which frees 0.61 eV. The atoms then move, by 3.2 amu^½ Å in mass-weighted distance, and give 0.20 eV to phonons, so the emission peaks at 0.41 eV. Of that relaxation, 0.03 eV is the correction for the cell's size, mostly for the ions' polarisation beyond it. The motion and its forces are only those within the cell. By the forces that set off that motion, the phonons' mean energy is 23 meV, and so the Huang–Rhys factor is 8.9. That makes the band 0.16 eV wide at half its height in the cold, and 0.25 eV at 300 K. The two states' parabolas cross 0.21 eV up, which is the classical barrier to capture without light. Any error in HSE06's gap passes into these energies. Stiff modes rule the phonons' mean energy, so the Huang–Rhys factor is a lower bound. In our tests in GaN, this method's emission peaks were 0.15 to 0.9 eV too low.", "Not every starting structure settled in the search for a distortion that traps an electron at a charge of +1, so a lower state at a charge of 0 may have been missed."]}, "run_times": {"this_property": ["Our DFT code, r²SCAN single point (8 atoms, 60 k-points): 8 s on 4 vCPUs (Intel Xeon 6975P-C).", "Our DFT code, HSE06 single point with band energies (8 atoms, 75 k-points, bands at 3 k-points): 1.8 min on 16 vCPUs (AMD EPYC).", "Our DFT code, r²SCAN single point with band energies (8 atoms, 100 k-points, bands at 4 k-points): 17 s on 4 vCPUs (Intel Xeon Platinum 8488C).", "Our DFT code, r²SCAN DFPT Γ-point phonons, permittivity and Born charges with their ground state (8 atoms, 200 k-points, further k-points of its own for the field's response): 2.2 min on 16 vCPUs (AMD EPYC).", "pydefect, finite-size charge corrections, 11 runs: 2 s each on 4 vCPUs, summing to 22 s.", "Its runs, timed or not, include those on the perfect crystal, and any on an element, but not those behind its hull of competing phases."]}}